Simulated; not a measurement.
{"formula": "InP", "crystal": "InP", "space_group": "F-43m", "property": "how much a point defect lowers the lattice thermal conductivity", "of": {"defect": "Ge on P's site", "site": "4c (0.25, 0.25, 0.25)", "charge": 0, "unpaired_electrons": 1, "masses_amu": {"Ge": 72.6, "P": 31.0}, "1e20_per_cm3_as_percent_of_the_atoms": 0.26}, "method": {"programs": "VASP 6.6.1, with our own scripts for the relaxations and force constants", "steps": ["The defect's spin and starting structure were taken from a separate search of ours in VASP, among several structures. By that search's energies in r²SCAN+rVV10, set against HSE06's band edges, this is its stable charge for Fermi levels from 0 to 0.24 eV above the valence-band top, in a gap of 1.42 eV.", "The aim was to relax it in r²SCAN in supercells of 64 and 216 sites, and in HSE06 and PBEsol in 64, and to take its force constants from moving the nearby atoms by ±0.02 Å, for its scattering of phonons. The runs have a cutoff of 420 eV and one k-point, away from Γ, but for r²SCAN's relaxation in the small supercell, which has 4 symmetric ones."], "sites_in_the_supercells": {"small": 64, "large": 216}}, "no_result": "Relaxed in r²SCAN, in the small supercell with 4 symmetric k-points, its highest filled level lies only 0.04 eV below the lowest empty one of that spin. Its vibrations would then mix those levels, which force constants don't describe.", "structure": {"host": {"cell_in_Å": {"r²SCAN": {"a": 5.947}, "HSE06": {"a": 5.922}, "PBEsol": {"a": 5.932}}, "sites_in_r²SCAN": [["In", "4a", 0.0, 0.0, 0.0], ["P", "4c", 0.25, 0.25, 0.25]], "starting_structure": "a measured one from the Crystallography Open Database"}}, "run_times": ["r²SCAN relaxation in VASP (64 atoms): 791 s on 32 vCPUs (AMD EPYC)."]}